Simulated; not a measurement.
{"formula": "C", "crystal": "diamond", "space_group": "Fd-3m", "property": "how much a point defect lowers the lattice thermal conductivity", "of": {"defect": "Mo on C's site", "site": "8a (0.125, 0.125, 0.125)", "charge": 2, "unpaired_electrons": 0, "guest's_distance_from_that_site_in_r²SCAN_Å": 0.55, "masses_amu": {"Mo": 96.0, "C": 12.0}, "1e20_per_cm3_as_percent_of_the_atoms": 0.056}, "series": ["Defects on C's site in diamond, at a charge of +2, as scatterers of heat", "Mo on C's site in diamond, at each charge, as a scatterer of heat", "Mo on C's site in different crystals, at a charge of +2, as a scatterer of heat"], "method": {"programs": "VASP 6.6.1 for the forces, phono3py 4.13 for three-phonon scattering and the Boltzmann equation, FourPhonon 1.3 for four-phonon scattering, and our own scripts for the sum over the three lowest branches, isotope scattering (by Tamura's formula), relaxations, force constants and T-matrix", "steps": ["The defect's spin and starting structure were taken from a separate search of ours in VASP, among several structures. By that search's energies in r²SCAN, set against HSE06's band edges, this is its stable charge for Fermi levels from 0 to 0.26 eV above the valence-band top, in a gap of 5.3 eV.", "It was relaxed in r²SCAN in supercells of 64 and 216 sites, and from r²SCAN's structure in HSE06 and in PBEsol in 64, each at that method's own lattice constants, in a uniform background charge. Since one k-point can distort a defect in the small supercell, r²SCAN relaxed it there with 4 symmetric ones, and the force that one alone then leaves was taken out of the other two methods' relaxations. Its distances and stretching constants are given for the large supercell in r²SCAN, and for the small one in the other two.", "In each of those, force constants were calculated for the guest and its first neighbours, and for any far-moved or spin-bearing atoms and their neighbours, by moves of ±0.02 Å, with symmetry used for equivalent atoms. In r²SCAN's small supercell that was done for the nearest 20 atoms, out to about the second neighbours, and every method takes the outer ones' part from there. HSE06 and PBEsol take the change from the small supercell to the large one from r²SCAN. Further out, to about 7 Å, the change in the force constants comes from the defect's strain and the pure crystal's third-order constants.", "Each phonon's rate of scattering is the T-matrix's, which holds to all orders for one defect in an endless crystal (after Mingo and others, 2010). It's averaged over the defect's orientations, multiplied by the concentration, and added to the phonon's other rates. A rate that is given for a frequency is a weighted mean over the phonons within about 12% of it, each scaled to it as the fourth power (or within about 20% and as the square, for the pure crystal's). So near a sharp resonance it can be far from the rate at that very frequency. Mass and bonds interfere, so their separate parts don't add up to the whole. A resonance here is a frequency at which one scattering channel's phase shift rises through an odd multiple of π/2, where that channel scatters as strongly as it can. It may be sharp or very broad, and is counted only if the shift goes on by at least 0.1π before it falls back. The shifts are found with the crystal's spectrum smoothed over about 0.2% of its highest frequency, so a resonance that needs a sharper feature of that spectrum, such as a flat band's edge, isn't counted. In 200 tests on coarser grids of frequencies and wavevectors, 96% gave the same result within 3%. In the others the lowest resonance moved by up to 60%, or was found on only one grid.", "The pure crystal was relaxed in each method, at 0 K and with no thermal expansion. HSE06's was relaxed in r²SCAN with the hybrid's change in the forces and stress added, as found in a supercell of 64 atoms.", "Its harmonic force constants come from moving each atom by ±0.02 Å, in r²SCAN in a supercell of 216 atoms. HSE06's and PBEsol's are those, plus the method's own difference from r²SCAN in 64 atoms. Each supercell has one k-point, away from Γ, and a cutoff of 420 eV.", "Its third- and fourth-order constants were fitted to the forces in small, randomly shaken supercells, in r²SCAN and in PBEsol. HSE06 has no fit of its own. It takes r²SCAN's, with the third order multiplied by 1.06, the ratio of the two methods' cubic forces in one shaken supercell.", "The conductivity is the lattice's alone, with three-phonon, four-phonon and natural isotope scattering, and is a mean over directions unless one is named. Relaxation times were summed over a mesh of 29,791 wavevectors, except in the three lowest branches, which our own script summed over 6,000 distinct ones that crowd towards Γ. There the three- and four-phonon rates are interpolated, with the three-phonon ones near Γ calculated on meshes two and four times as fine. For longer waves than were calculated, both are taken to fall as the square of the frequency. What the full solution of the Boltzmann equation adds to the relaxation times' result was taken from a mesh of 9,261 wavevectors, and the tunnelling between branches was added."], "known_error": "This method missed our pass mark against measurements at 300 K. For 11 impurities that give few free carriers, r²SCAN's added thermal resistivity is typically off by a factor of 1.6, either way, where the mark was 1.5. The worst three are off by 2.5 to 3, and the conductivity itself typically by 22%. Of 21 pairs of their samples that differ clearly, 15 are in the right order. A twelfth impurity gave no result. It's much worse for dopants that give free carriers. For five in Si, 3C-SiC and GaN, the measured added resistivity is typically four times r²SCAN's, and can be far more, probably because the carriers' own scattering is left out. So these values aren't those of a crystal with that many free carriers. The change in the force constants is cut off beyond the nearest atoms, in every method alike. Against r²SCAN's own forces for a frozen sound wave, on ten dopants, that put the bonds' part of the scattering off by about 10% in the middle of the acoustic band, and by a typical factor of 1.5 (2.7 at worst) at the lowest frequencies tested, either way. Against published calculations of 12 defects, r²SCAN's added resistivity is within 40% for nine. For three shallow dopants it's about two to four times smaller than theirs, which we haven't explained."}, "results": {"r²SCAN": {"mean_conductivity_at_300_K_without_free_carriers_W_per_m_K": {"pure": 2250, "1e17 per cm³": 2220, "1e18 per cm³": 1990, "1e19 per cm³": 1200, "1e20 per cm³": 379, "1e21 per cm³": 109}, "defects_per_cm3_that_lower_it_by": {"a tenth": 8.4e+17, "half": 1.2e+19}, "with_1e20_defects_per_cm3": {"fall_at_300_K_percent": 83, "added_thermal_resistivity_at_300_K_m_K_per_kW": 2.2, "conductivity_at_300_K_with_part_of_the_scattering_W_per_m_K": {"the change of mass alone": 532, "the change of the bonds alone": 638}, "other_conductivities_W_per_m_K": {"at 200 K": {"pure": 4770, "with_defects": 599}, "at 400 K": {"pure": 1540, "with_defects": 338}, "at 600 K": {"pure": 964, "with_defects": 309}, "with boundaries that limit free paths to 20 nm, at 300 K": {"pure": 77.9, "with_defects": 56.0}, "with boundaries that limit free paths to 100 nm, at 300 K": {"pure": 314, "with_defects": 129}, "with boundaries that limit free paths to 1000 nm, at 300 K": {"pure": 1220, "with_defects": 211}}, "below_which_half_of_the_heat_is_carried_by_relaxation_times_at_300_K": {"frequency_THz": {"pure": 14}, "free_path_nm": {"pure": 500}}, "mean_scattering_rates_of_phonons_at_300_K_per_ns": {"4 THz": {"by_the_defects": 4.3, "by_their_mass_alone": 3.3, "by_their_bonds_alone": 0.47, "in_the_pure_crystal": 4.3}, "6 THz": {"by_the_defects": 76, "by_their_mass_alone": 40, "by_their_bonds_alone": 2.6, "in_the_pure_crystal": 8.7}, "8 THz": {"by_the_defects": 860, "by_their_mass_alone": 610, "by_their_bonds_alone": 9.2, "in_the_pure_crystal": 13}, "12 THz": {"by_the_defects": 120, "by_their_mass_alone": 140, "by_their_bonds_alone": 91, "in_the_pure_crystal": 19}, "16 THz": {"by_their_mass_alone": 65, "in_the_pure_crystal": 21}, "24 THz": {"by_their_mass_alone": 76, "in_the_pure_crystal": 40}}}, "lowest_resonance": {"frequency_THz": 7.6}, "the_guest's_neighbours": [{"to": "3 C", "distance_Å": 1.81, "stretching_constant_eV_per_Å2": 34.9}, {"to": "1 C", "distance_Å": 2.11, "stretching_constant_eV_per_Å2": 9.9}], "C's_neighbours_in_the_pure_crystal": [{"to": "4 C", "distance_Å": 1.54, "stretching_constant_eV_per_Å2": 13.8}], "principal_stiffnesses_against_moving_that_atom_alone_eV_per_Å2": {"Mo": [34.9, 67.5, 67.5], "C in the pure crystal": [46.2, 46.2, 46.2]}}, "HSE06": {"mean_conductivity_at_300_K_without_free_carriers_W_per_m_K": {"pure": 2510, "1e17 per cm³": 2470, "1e18 per cm³": 2220, "1e19 per cm³": 1340, "1e20 per cm³": 423, "1e21 per cm³": 119}, "defects_per_cm3_that_lower_it_by": {"a tenth": 8.1e+17, "half": 1.2e+19}, "with_1e20_defects_per_cm3": {"fall_at_300_K_percent": 83, "added_thermal_resistivity_at_300_K_m_K_per_kW": 2.0, "conductivity_at_300_K_with_part_of_the_scattering_W_per_m_K": {"the change of mass alone": 572, "the change of the bonds alone": 742}, "other_conductivities_W_per_m_K": {"at 200 K": {"pure": 5440, "with_defects": 664}, "at 400 K": {"pure": 1700, "with_defects": 376}, "at 600 K": {"pure": 1060, "with_defects": 344}, "with boundaries that limit free paths to 20 nm, at 300 K": {"pure": 79.3, "with_defects": 57.9}, "with boundaries that limit free paths to 100 nm, at 300 K": {"pure": 323, "with_defects": 136}, "with boundaries that limit free paths to 1000 nm, at 300 K": {"pure": 1300, "with_defects": 228}}, "below_which_half_of_the_heat_is_carried_by_relaxation_times_at_300_K": {"frequency_THz": {"pure": 14}, "free_path_nm": {"pure": 580}}, "mean_scattering_rates_of_phonons_at_300_K_per_ns": {"4 THz": {"by_the_defects": 4.1, "by_their_mass_alone": 3.1, "by_their_bonds_alone": 0.42, "in_the_pure_crystal": 3.3}, "6 THz": {"by_the_defects": 69, "by_their_mass_alone": 35, "by_their_bonds_alone": 2.2, "in_the_pure_crystal": 6.9}, "8 THz": {"by_the_defects": 880, "by_their_mass_alone": 540, "by_their_bonds_alone": 8.0}, "12 THz": {"by_their_mass_alone": 150, "by_their_bonds_alone": 78, "in_the_pure_crystal": 17}, "16 THz": {"by_their_mass_alone": 67, "in_the_pure_crystal": 19}, "24 THz": {"by_their_mass_alone": 75, "by_their_bonds_alone": 160, "in_the_pure_crystal": 38}}}, "lowest_resonance": {"frequency_THz": 7.7}, "the_guest's_neighbours": [{"to": "3 C", "distance_Å": 1.8, "stretching_constant_eV_per_Å2": 37.0}, {"to": "1 C", "distance_Å": 2.1, "stretching_constant_eV_per_Å2": 11.1}], "C's_neighbours_in_the_pure_crystal": [{"to": "4 C", "distance_Å": 1.53, "stretching_constant_eV_per_Å2": 15.6}], "principal_stiffnesses_against_moving_that_atom_alone_eV_per_Å2": {"Mo": [37.4, 69.0, 69.0], "C in the pure crystal": [48.9, 48.9, 48.9]}}, "PBEsol": {"mean_conductivity_at_300_K_without_free_carriers_W_per_m_K": {"pure": 2220, "1e17 per cm³": 2190, "1e18 per cm³": 1970, "1e19 per cm³": 1200, "1e20 per cm³": 380, "1e21 per cm³": 107}, "defects_per_cm3_that_lower_it_by": {"a tenth": 8.6e+17, "half": 1.2e+19}, "with_1e20_defects_per_cm3": {"fall_at_300_K_percent": 83, "added_thermal_resistivity_at_300_K_m_K_per_kW": 2.2, "conductivity_at_300_K_with_part_of_the_scattering_W_per_m_K": {"the change of mass alone": 533, "the change of the bonds alone": 636}, "other_conductivities_W_per_m_K": {"at 200 K": {"pure": 4770, "with_defects": 598}, "at 400 K": {"pure": 1510, "with_defects": 339}, "at 600 K": {"pure": 934, "with_defects": 308}, "with boundaries that limit free paths to 20 nm, at 300 K": {"pure": 79.5, "with_defects": 57.2}, "with boundaries that limit free paths to 100 nm, at 300 K": {"pure": 319, "with_defects": 131}, "with boundaries that limit free paths to 1000 nm, at 300 K": {"pure": 1210, "with_defects": 215}}, "below_which_half_of_the_heat_is_carried_by_relaxation_times_at_300_K": {"frequency_THz": {"pure": 14}, "free_path_nm": {"pure": 490}}, "mean_scattering_rates_of_phonons_at_300_K_per_ns": {"4 THz": {"by_their_mass_alone": 3.6, "in_the_pure_crystal": 4.1}, "6 THz": {"by_their_mass_alone": 45, "in_the_pure_crystal": 8.2}, "8 THz": {"by_their_mass_alone": 660, "in_the_pure_crystal": 13}, "12 THz": {"by_their_mass_alone": 130, "in_the_pure_crystal": 19}, "16 THz": {"by_their_mass_alone": 63, "in_the_pure_crystal": 22}, "24 THz": {"by_their_mass_alone": 79, "in_the_pure_crystal": 42}}}, "lowest_resonance": {"frequency_THz": 7.3}, "the_guest's_neighbours": [{"to": "3 C", "distance_Å": 1.81, "stretching_constant_eV_per_Å2": 35.1}, {"to": "1 C", "distance_Å": 2.11, "stretching_constant_eV_per_Å2": 9.9}], "C's_neighbours_in_the_pure_crystal": [{"to": "4 C", "distance_Å": 1.54, "stretching_constant_eV_per_Å2": 14.2}], "principal_stiffnesses_against_moving_that_atom_alone_eV_per_Å2": {"Mo": [34.3, 65.5, 65.5], "C in the pure crystal": [45.1, 45.1, 45.1]}}}, "structure": {"host": {"cell_in_Å": {"r²SCAN": {"a": 3.561}, "HSE06": {"a": 3.543}, "PBEsol": {"a": 3.555}}, "sites_in_r²SCAN": [["C", "8a", 0.125, 0.125, 0.125]], "origin_choice": 2, "starting_structure": "a measured one from the Crystallography Open Database"}, "the_guest's_place_in_r²SCAN_as_fractions_of_the_cell": [0.037, 0.213, 0.036], "nearby_atoms_in_r²SCAN_in_Å_from_the_guest_with_x_along_a_and_y_in_the_plane_of_a_and_b": [["Mo", 0.0, 0.0, 0.0], ["C", 1.51, 0.72, -0.71], ["C", -0.71, 0.71, 1.51], ["C", -0.72, -1.51, -0.71], ["C", 1.22, -1.22, 1.22], ["C", 0.34, 1.51, -1.51], ["C", -1.51, -0.34, -1.51], ["C", -1.51, 1.51, 0.34], ["C", -0.57, 2.39, -0.56], ["C", -0.57, 0.57, -2.39], ["C", -2.39, 0.57, -0.56], ["C", 0.32, 1.53, 2.18], ["C", 0.31, -2.18, -1.52], ["C", -1.53, -2.18, 0.32], ["C", -1.53, -0.32, 2.18], ["C", 2.18, 1.53, 0.32], ["C", 2.18, -0.31, -1.52]]}, "notes": {"on all the methods": ["These values are for this defect alone, spread at random, with no clusters or precipitates. The higher concentrations may be far more than the crystal can dissolve.", "A charged defect comes with free carriers or with other defects that balance its charge, and their own scattering is left out, as is any heat that carriers conduct. For a shallow dopant, the free carriers can scatter more than the dopant does.", "In r²SCAN the guest has moved 0.6 Å off the site of the C that it replaces, so it isn't a plain substitution.", "Spin–orbit coupling is left out.", "In r²SCAN, the added resistivity at 1e20 per cm³ changes by 1.3% without the finest mesh of wavevectors, by relaxation times, and by under 0.1% if the second neighbours' own force constants come from the strain alone.", "In the small supercell, one k-point leaves a force of up to 0.61 eV/Å in r²SCAN on the structure that was relaxed with several. So the defect feels its periodic images strongly there, and the other methods' differences from r²SCAN are less sure.", "The pure crystal's own force constants and scattering rates were calculated once beforehand, in 65 core-hours, which the runs below leave out.", "VASP prints its BRMIX warning once in a charged cell's first, rough run, since that starts from neutral atoms' density. That one is harmless."]}, "run_times": ["r²SCAN relaxation in VASP (64 atoms): 219 s on 32 vCPUs (AMD EPYC).", "r²SCAN relaxation in VASP, 2 runs (64 to 216 atoms): 32 to 676 s each on 16 vCPUs (AMD EPYC, Intel Xeon).", "r²SCAN force constants in VASP, 4 runs (64 to 216 atoms): 698 to 1,425 s each on 16 vCPUs (AMD EPYC, Intel Xeon).", "the change in the force constants, and the supercell's stability, 4 runs: 1 to 4 s each on 4 vCPUs (AMD EPYC, Intel Xeon).", "the T-matrix, and the Boltzmann equation in phono3py, 3 runs: 284 to 524 s each on 16 vCPUs (AMD EPYC).", "the scattering's phase shifts, for any resonances, 3 runs: 81 to 98 s each on 16 vCPUs (Intel Xeon).", "HSE06 relaxation in VASP (64 atoms): 217 s on 16 vCPUs (AMD EPYC).", "HSE06 force constants in VASP (64 atoms): 1,414 s on 16 vCPUs (Intel Xeon).", "PBEsol relaxation in VASP (64 atoms): 33 s on 16 vCPUs (AMD EPYC).", "PBEsol force constants in VASP (64 atoms): 377 s on 16 vCPUs (AMD EPYC)."]}